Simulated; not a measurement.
{"formula": "Sr3NiGe2O8", "space_group": "P-3m1", "property": "relaxed structure and formation energy", "method": {"name": "r²SCAN+U (U = 2.4 eV on Ni)", "program": "dft", "known_error": "On oxides and halides with a U in our tests, it missed measured formation enthalpies by 0.03 eV per atom and volumes by 1% on average. Its competing phases and elements may have used any of our builds. Put on one zero, their energies agreed within 0.13 meV per atom in nine of ten, but about one magnetic run in fifty ended in another state."}, "notes": ["A learned potential took the relaxation's first steps, and DFT finished it. No distortion of lower symmetry was looked for, except any that an order of spins or orbitals brings, so the crystal may be unstable against one.", "The hull is built from a list of measured and predicted phases of these elements, in the same method. Most of those were relaxed by a learned potential and then loosely by DFT, which in a few left the potential's cell as it was.", "The energies of the metals with a U, and of O₂, F₂ and Cl₂, each have a shift that is fitted to measured formation enthalpies.", "A label such as Sr1 counts that element's sites, in the structure's order.", "The formation energy is relative to fcc Sr (ferromagnetic in r²SCAN, unlike the real metal; the moments lower that metal by about 8 meV per Sr atom), Ni's fitted energy, diamond Ge and O₂'s fitted energy.", "Our list of phases has no other structure of this formula, so none was compared.", "Its gap is called direct or indirect in the zone of the magnetic cell, which is twice as large as the crystal's primitive cell and folds its bands.", "In our tests on oxides of divalent Mn or Ni, the gap in r²SCAN with a U was mostly too narrow, by up to 1.8 eV.", "r²SCAN+U can choose the wrong magnetic order, or give one to a crystal that really has none."], "structure": {"cell": {"a": 5.554, "c": 7.055}, "sites": [["Sr", "1a", 0, 0, 0], ["Sr", "2d", "1/3", "2/3", 0.3551], ["Ni", "1b", 0, 0, 0.5], ["Ge", "2d", "1/3", "2/3", 0.7879], ["O", "2d", "1/3", "2/3", 0.0296], ["O", "6i", 0.1666, 0.8334, 0.6851]], "relaxed_in": "r²SCAN+U (U = 2.4 eV on Ni)", "before_relaxation": {"source": "a calculated one from the Alexandria database", "space_group": "P-3m1", "cell": {"a": 5.624, "c": 7.116}, "sites": [["Sr", "1a", 0, 0, 0], ["Sr", "2d", "1/3", "2/3", 0.3533], ["Ni", "1b", 0, 0, 0.5], ["Ge", "2d", "1/3", "2/3", 0.7875], ["O", "2d", "1/3", "2/3", 0.0292], ["O", "6i", 0.1664, 0.8336, 0.6851]]}}, "values": {"formation_energy_eV_per_atom": -2.479, "energy_above_hull_meV_per_atom": 44, "band_gap_eV": 4.21, "gap_is_direct": false, "least_direct_gap_eV": 4.28, "density_g_per_cm3": 5.24, "volume_Å3_per_atom": 13.46, "magnetic_order": "antiferromagnetic", "kind_of_order_is_decided_in_this_method": true, "net_moment_μB_per_formula_unit": 0.0, "dimensions_of_bonding": 3, "is_polar": false, "nearest_neighbours_Å": {"Ge–O": 1.71, "Ni–O": 2.07, "Sr–O": 2.3}, "neighbours": {"Sr1": "12 O (6 at 2.74 and 6 at 3.21 Å) [distorted SrO₁₂ icosahedron]", "Sr2": "10 O (1 at 2.30, 6 at 2.79 and 3 at 2.83 Å)", "Ni": "6 O at 2.07 Å [NiO₆ octahedron, angles 84 to 96°]", "Ge": "4 O (1 at 1.71 and 3 at 1.76 Å) [GeO₄ tetrahedron, angles 104 to 114°]", "O1": "1 Ge at 1.71 Å and 4 Sr (1 at 2.30 and 3 at 3.21 Å)", "O2": "1 Ge at 1.76 Å, 1 Ni at 2.07 Å (Ge–O–Ni 165°) and 4 Sr (1 at 2.74, 2 at 2.79 and 1 at 2.83 Å)"}, "shortest_distances_of_other_pairs_Å": {"Sr–Ge": 3.05, "Sr–Ni": 3.37, "Ni–Ge": 3.8, "Sr–Sr": 3.8}, "lowest_mixture_of_other_formulas": [{"formula": "Sr2GeO4", "space_group": "Pna2_1", "share_of_atoms": 0.5, "formation_energy_eV_per_atom": -2.83, "structure_is_from": "the Materials Project"}, {"formula": "SrGeO3", "space_group": "P-1", "share_of_atoms": 0.357, "formation_energy_eV_per_atom": -2.61, "structure_is_from": "the Materials Project"}, {"formula": "NiO", "space_group": "Fm-3m", "share_of_atoms": 0.143, "formation_energy_eV_per_atom": -1.234, "structure_is_from": "the Materials Project"}], "energy_above_that_mixture_meV_per_atom": 44}, "notes_on_the_results": {"notes": ["Through its 12 O, Sr1 shares faces with 6 Sr and 2 Ni, edges with 6 Sr and 6 Ge, and corners with 6 Sr. Through its 10 O, Sr2 shares faces with 6 Sr, 3 Ni and 1 Ge, edges with 3 Ge, and corners with 9 Sr and 1 Ge. Through its 6 O, Ni shares faces with 8 Sr, and corners with 6 Ge. Through its 4 O, Ge shares a face with 1 Sr, edges with 6 Sr, and corners with 1 Sr and 3 Ni.", "Occupations of the d shells' natural orbitals, out of 1 for each spin, with U = 2.4 eV on Ni: Ni, majority 1.00 × 3, 0.99 × 2 and minority 1.00 × 3, 0.12 × 2."]}, "run_times": {"relaxation_and_ground_state": ["The learned potential PET-OMat, first guess at the structure, which DFT may not use (14 atoms): 9 s on 4 vCPUs (Intel Xeon).", "r²SCAN+U single point (14 atoms, 4×4×4 k-mesh, spin-polarised): 11 s on 4 vCPUs (AMD EPYC).", "r²SCAN+U relaxation (14 atoms, 4×4×4 k-mesh, spin-polarised, 5 steps): 10 s on 16 vCPUs (AMD EPYC).", "r²SCAN+U single point, 3 runs (light settings): from 7 s (14 atoms, 4×4×4 k-mesh) to 17 s (28 atoms, 32 k-points, spin-polarised) on 4 vCPUs (AMD EPYC), summing to 34 s.", "r²SCAN+U single point, 4 runs (spin-polarised): from 7 s (28 atoms, 32 k-points, light settings) to 27 s (28 atoms, 144 k-points) on 16 vCPUs (AMD EPYC), summing to 51 s.", "r²SCAN+U single point with band energies, 2 runs (28 atoms, 144 k-points, spin-polarised): 34 s (bands at 35 k-points) and 59 s (bands at 68 k-points) on 16 vCPUs (AMD EPYC).", "Together these used 45 vCPU-minutes."]}}